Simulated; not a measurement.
{"formula": "RbInHfCl6", "space_group": "P-31c", "property": "electric field gradients and quadrupole couplings", "method": {"name": "r²SCAN+rVV10", "program": "dft", "known_error": "In our tests on 74 crystals, 83 quadrupole couplings of various elements lay typically 10% from the measured ones, and within 25% four times in five, though small ones can be far off."}, "notes": ["The gradients are for atoms at rest. Vzz is the tensor's principal value of largest size. A coupling is the size of eQVzz/h, for the isotope's tabulated quadrupole moment Q (Stone, IAEA, INDC(NDS)-0833, 2021).", "Spin–orbit coupling is left out, which can move the gradients at and beside In and Hf. In our tests it moved some heavy elements' by next to nothing, and Bi's in Bi₂Se₃ by over half.", "The remaining notes are on the crystal's structure and ground state.", "The gap of a halide in r²SCAN+rVV10 is typically 25 to 35% too narrow, by our tests."], "structure": {"cell": {"a": 7.769, "c": 10.79}, "sites": [["Rb", "2c", "1/3", "2/3", 0.25], ["In", "2b", 0, 0, 0], ["Hf", "2d", "2/3", "1/3", 0.25], ["Cl", "12i", 0.0786, 0.4038, 0.6195]], "relaxed_in": "r²SCAN+rVV10", "starting_structure": "a calculated one from the Alexandria database"}, "values": {"sites": {"Rb": {"Vzz_1e21_V_per_m2": 2.42, "asymmetry": 0.0, "isotope": "87Rb", "quadrupole_coupling_size_MHz": 7.81, "highest_NQR_line_MHz": 3.9}, "In": {"Vzz_1e21_V_per_m2": 2.93, "asymmetry": 0.0, "isotope": "115In", "quadrupole_coupling_size_MHz": 54.7, "highest_NQR_line_MHz": 9.11}, "Hf": {"Vzz_1e21_V_per_m2": 1.45, "asymmetry": 0.0, "isotope": "177Hf", "quadrupole_coupling_size_MHz": 118, "highest_NQR_line_MHz": 25.4}, "Cl": {"Vzz_1e21_V_per_m2": 6.97, "asymmetry": 0.37, "Vzz_axis": "towards a neighbouring Hf", "isotope": "35Cl", "quadrupole_coupling_size_MHz": 13.8, "highest_NQR_line_MHz": 7.04}}}, "ground_state": {"method": "r²SCAN+rVV10", "program": "dft", "energy_above_hull_meV_per_atom": 71, "magnetic_order": "none"}, "notes_on_the_results": {"notes": ["By Löwdin's projections, Cl's p orbital along the axis of Vzz holds 1.73 electrons, and the two across it 1.87 each on average. These counts move charge from anions to cations, so they compare only between sites with like neighbours, and to about 0.03 electron. In our tests an imbalance of under 0.2 electron followed the gradient poorly."]}, "run_times": {"this_property": ["r²SCAN+rVV10 single point with electric field gradients (18 atoms, 81 k-points): 12 s on 16 vCPUs (Intel Xeon).", "r²SCAN+rVV10 single point (18 atoms, 81 k-points): 10 s on 16 vCPUs (Intel Xeon).", "Together these used 5.9 vCPU-minutes."]}}